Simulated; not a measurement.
{"formula": "MgHg4Te5", "space_group": "I-4m2", "property": "refractive index and optical absorption", "method": {"name": "r²SCAN+rVV10 by independent particles, moved to HSE06's gap, without excitons, local fields, phonons or spin–orbit coupling", "program": "dft"}, "notes": ["The remaining notes are on the crystal's structure and ground state.", "With spin–orbit coupling a gap in r²SCAN+rVV10 is usually too narrow, so it needn't be nearer the real one than the gap without."], "caution": "Some of these results are doubtful; see the notes after them.", "structure": {"cell": {"a": 4.612, "c": 32.401}, "sites": [["Mg", "2a", 0, 0, 0], ["Hg", "4e", 0, 0, 0.1996], ["Hg", "4e", 0, 0, 0.401], ["Te", "2c", 0, 0.5, 0.25], ["Te", "4f", 0, 0.5, 0.0481], ["Te", "4f", 0, 0.5, 0.6493]], "relaxed_in": "r²SCAN+rVV10", "starting_structure": "a calculated one from the Materials Project"}, "values": {"refractive_index_at_589_nm": null, "onset_of_direct_absorption_at_1_per_μm_eV": null}, "ground_state": {"method": "r²SCAN+rVV10", "program": "dft", "energy_above_hull_meV_per_atom": 7, "magnetic_order": "none"}, "notes_on_the_results": {"notes": ["The unshifted direct gap is under 0.15 eV. The dipoles grow as one over that gap, and a shift doesn't shrink them, so the absorption near the edge can be far too high. So none of the figures in these notes is given as a value.", "Optical spectrum by independent particles, in the DFT code with r²SCAN+rVV10, without excitons, local fields, phonons or spin–orbit coupling. Every transition is moved up by 0.39 eV, which makes the least direct gap 0.49 eV, as in HSE06. That is also its band gap.", "The transition across r²SCAN+rVV10's least direct gap, at Γ, is allowed: its Kane energy 2|p|²/m is 6.47 eV, as a mean over polarisations (9.7 across c and 0.00 along c). That is summed over the 2 transitions within about 0.03 eV of the lowest. Another strong one lies only 0.07 eV higher, and isn't counted.", "Averaged over polarisations, absorption reaches 1 per μm (10⁴ cm⁻¹) at 0.53 eV, which is 0.04 eV above the band gap of 0.49 eV, and 10 per μm at 1.69 eV. At 589 nm (2.10 eV) it is 12 per μm.", "Some polarisation reaches 1 per μm at 0.51 eV, and at 0.60 eV all of them do, a spread of 0.09 eV. By axis, it is first reached at 0.51 eV across c and 0.60 eV along c.", "Up to 7 eV, the mean ε₂ has peaks of 11 at 2.5 eV, 9.0 at 4.5 eV, 8.7 at 5.5 eV and 8.9 at 6.5 eV.", "With the ions held, the mean permittivity is 10.98 in the static limit, for a long-wave index of 3.31 and a birefringence of 0.095. At 589 nm the mean refractive index is 3.53 (3.51 across c and 3.56 along c), with a birefringence of 0.051. That photon's energy lies above the direct gap, so the index there is the real part of a complex one, and can change fast with the wavelength. The mean index doesn't rise from 656 nm to 486, where it is 3.37 and 3.33, so it has no Abbe number.", "Sunlight (AM1.5G) offers 66.8 mA/cm² above the band gap of 0.49 eV, of which a film 500 nm thick on a mirror, with no reflection at its front, absorbs 64.4. With only the radiative loss of a perfect absorber with that gap, the film's efficiency would be 13.7%.", "The shift exceeds the gap that it corrects, so the strength of the absorption near the edge is uncertain. If p, d or f levels of Hg and Te form a band edge, spin–orbit coupling mixes them, which can shrink the spread between polarisations.", "The remaining notes are on the crystal's structure and ground state.", "In r²SCAN+rVV10, a gap as narrow as this crystal's is often half the real one, or less."], "on_the_method": {"known_error": "Our tests don't cover a spectrum that fails its checks."}}, "run_times": {"this_property": ["HSE06 single point with band energies, 2 runs (10 atoms, 49 k-points): 34 s (bands at 3 k-points) and 80 s (bands at 2 k-points) on 16 vCPUs.", "r²SCAN+rVV10 single point with independent-particle optics, 2 runs (10 atoms, 128 k-points): 46 s (1 k-point for the optics, 14 empty bands) and 20 min (60 empty bands) on 4 vCPUs (AMD EPYC).", "Together these used 1.9 vCPU-hours."]}}